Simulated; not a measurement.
{"formula": "CaMoO4", "space_group": "I4_1/a", "property": "relaxed structure and ground state", "method": {"name": "MS2", "program": "VASP 6.6.1", "in_general": "The crystal is relaxed with density functional theory in VASP, a plane-wave PAW code, using MS2, a meta-GGA functional, with spin. DFT starts from a learned potential's guess (PET-MAD or PET-OMat) where that lies near the starting structure, and from the starting structure too where the guess goes far. A few collinear magnetic orders are tried wherever a moment survives, and the relaxation keeps the starting symmetry unless such an order lowers it. All this is at 0 K, for perfectly ordered crystals, without zero-point energy, spin–orbit coupling, a Hubbard U or long-range dispersion forces. VASP gives the energies, forces and stresses, and our own optimiser moves the atoms and the cell, with the stress corrected for the finite cutoff. In our tests, runs on one structure settled in states up to 0.17 eV per atom apart, and volumes were up to 8% too small."}, "structure": {"origin_choice": 2, "cell": {"a": 5.227, "c": 11.385}, "sites": [["Ca", "4a", 0, 0.25, 0.125], ["Mo", "4b", 0, 0.25, 0.625], ["O", "16f", 0.1503, 0.0075, 0.7099]], "relaxed_in": "MS2", "starting_structure": "a measured one from the Crystallography Open Database", "before_relaxation": {"space_group": "I4_1/a", "origin_choice": 2, "cell": {"a": 5.224, "c": 11.428}, "sites": [["Ca", "4a", 0, 0.25, 0.125], ["Mo", "4b", 0, 0.25, 0.625], ["O", "16f", 0.1481, 0.0066, 0.7094]]}}, "values": {"volume_Å3_per_atom": 12.96, "density_g_per_cm3": 4.27, "formation_energy_eV_per_atom": -2.586, "band_gap_eV": 3.68, "least_direct_gap_eV": 3.68, "magnetic_order": "none"}, "measured": ["Measured at 298 K: a = 5.224 Å and c = 11.428 Å (Murai et al., Journal of Mineralogical and Petrological Sciences, 2023; COD 1570754). The relaxed volume is 0.3% smaller. In the measured cell, the relaxed fractional coordinates put every atom within 0.02 Å of its measured place."], "notes_on_the_results": {"notes": ["Relaxed CaMoO₄: space group I4_1/a, 12 atoms in the primitive cell, 12.96 Å³ per atom, 4.27 g/cm³", "Neighbours: Ca has 8 O (4 at 2.44 and 4 at 2.47 Å) [CaO₈ triangular dodecahedron]. Mo has 4 O at 1.78 Å [MoO₄ tetrahedron, angles 107 to 114°]. O has 1 Mo at 1.78 Å and 2 Ca at 2.44 and 2.47 Å. The shortest Ca–Mo distance is 3.70 Å, Ca–Ca 3.86 Å and Mo–Mo 3.86 Å.", "Formation energy: −2.586 eV per atom, from fcc Ca (space group Fm-3m), bcc Mo (space group Im-3m) and O₂ molecules.", "Magnetism: no moments survive from a start with parallel spins.", "Band gap (MS2): 3.68 eV, direct, at Γ."]}, "run_times": {"this_calculation": ["VASP, MS2 single point, 2 runs (12 atoms): 86 s (32 k-points, spin-polarised, light settings) and 2.5 min (128 k-points) on 4 vCPUs.", "The learned potential PET-OMat, finite-difference Hessian to precondition DFT's relaxation (12 atoms): 9 s on 4 vCPUs (AMD EPYC).", "VASP, MS2 relaxation (12 atoms, 32 k-points, 3 steps): 2.4 min on 4 vCPUs (Intel Xeon).", "VASP, MS2 single point with band energies (12 atoms, 75 k-points, bands at 83 k-points): 5.8 min on 4 vCPUs (Intel Xeon).", "Together these used 49 vCPU-minutes."]}}